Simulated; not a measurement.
{"material": "amorphous Hf₆₄Sc₃₆ oxide", "nominal_atomic_percent": {"Hf": 22.7, "O": 64.54, "Sc": 12.77}, "how_its_cells_were_made": "The learned potential PET-MAD-S 1.6 cooled 6 melts of about 100 atoms (starting temperature 3900 to 4500 K) at 93 to 780 K/ps, with its pressure corrected to DFT's, to 45% of their starting temperature, and then to 300 K in a few ps. VASP, in r²SCAN+rVV10 without spin, then relaxed each glass's atoms and volume at 0 K. Springs kept the hot anions from pairing. So fast a quench leaves more disorder than a real glass has, and the composition may really crystallise or unmix.", "cell": "Number 2 of 6. One cell's values scatter about the glass's.", "atoms_in_the_cell": {"Hf": 22, "O": 62, "Sc": 12}, "structure": {"method": "A learned potential's quench, last relaxed in r²SCAN+rVV10 by our DFT code.", "cubic_cell_side_angstrom": 10.548, "positions_angstrom": {"Hf": [[4.18, 4.64, 4.35], [1.31, 2.07, 5.69], [6.92, 3.62, 6.97], [6.09, 6.12, 9.31], [4.32, 7.63, 6.5], [6.57, 6.41, 2.5], [5.03, 4.0, 0.74], [7.3, 6.89, 5.71], [0.58, 3.88, 1.07], [3.1, 1.04, 2.05], [10.4, 0.53, 10.02], [10.1, 8.91, 6.77], [0.71, 6.76, 3.61], [8.49, 9.24, 2.52], [8.2, 3.3, 9.92], [1.7, 5.16, 6.27], [2.49, 3.16, 8.69], [5.45, 1.13, 9.9], [2.25, 6.36, 9.38], [2.3, 9.56, 4.64], [4.76, 0.95, 6.61], [9.01, 4.09, 4.18]], "O": [[3.53, 9.79, 6.32], [5.95, 6.31, 7.27], [6.69, 5.24, 0.72], [9.65, 0.01, 3.47], [3.43, 7.77, 8.33], [7.56, 7.97, 3.94], [10.2, 3.44, 2.77], [0.88, 8.17, 5.25], [1.97, 2.65, 1.76], [7.61, 2.65, 3.75], [4.02, 2.69, 9.96], [1.34, 1.52, 9.05], [0.93, 6.46, 7.69], [6.38, 4.07, 8.95], [2.97, 4.92, 7.94], [3.84, 8.17, 4.52], [9.4, 9.66, 8.55], [8.93, 1.66, 9.05], [8.68, 10.0, 6.08], [1.01, 0.0, 6.38], [8.05, 2.11, 6.49], [2.82, 7.66, 0.48], [1.38, 9.52, 9.51], [3.01, 1.84, 7.03], [0.27, 7.03, 10.16], [9.97, 2.12, 0.7], [4.26, 10.53, 8.59], [4.16, 0.15, 3.59], [8.09, 6.78, 9.42], [6.02, 1.74, 7.92], [6.56, 2.48, 0.43], [10.09, 7.92, 2.37], [1.81, 0.93, 3.91], [0.59, 5.71, 1.88], [10.08, 2.25, 4.87], [2.52, 5.93, 3.65], [4.27, 5.55, 10.15], [8.43, 5.56, 2.9], [0.05, 5.39, 4.95], [1.27, 0.18, 1.29], [5.24, 3.09, 5.44], [0.95, 3.49, 7.12], [8.97, 7.25, 6.83], [7.73, 7.74, 1.27], [6.92, 10.41, 9.45], [4.54, 2.62, 2.35], [1.96, 8.52, 2.84], [6.98, 10.54, 2.96], [5.85, 5.97, 4.43], [7.82, 4.89, 5.69], [1.63, 4.47, 9.98], [4.28, 0.08, 0.67], [8.64, 4.23, 8.13], [6.17, 0.51, 5.28], [4.68, 5.28, 2.37], [5.84, 8.05, 9.83], [2.45, 3.6, 4.96], [9.29, 9.74, 0.64], [9.49, 4.67, 10.54], [5.34, 8.03, 2.36], [3.61, 5.87, 5.85], [6.04, 8.5, 6.02]], "Sc": [[8.38, 0.99, 4.78], [2.28, 10.5, 8.05], [9.64, 5.93, 8.51], [0.16, 1.48, 2.66], [5.87, 1.7, 3.57], [4.11, 8.89, 9.99], [7.94, 0.52, 7.77], [9.34, 6.42, 1.03], [7.87, 8.73, 9.96], [3.54, 7.26, 2.5], [1.0, 8.66, 0.9], [5.66, 9.26, 4.07]]}}, "density": {"method": "The volume that VASP's r²SCAN+rVV10 gave after the learned potential's quench.", "known_error": "It was 4% from the measured density (root mean square) in 45 oxide glasses and dense films.", "g_per_cm3": 7.72}, "thermal_conductivity": {"method": "Calculated by the harmonic theory of Allen and Feldman, in r²SCAN+rVV10 without spin, by our plane-wave PAW DFT code. That relaxed the cell's atoms again at its volume, to 0.003 eV/Å, and found its force constants by perturbation theory, at 500 eV and Γ. They were interpolated to 4×4×4 wavevectors, with the long-ranged forces of the Born charges. A mode's diffusivity sums its couplings to the others by the heat flux, and we gave that sum's delta function a Gaussian's standard deviation of 1.2 meV, which is four spacings of the lower half of the modes. The modes have Bose–Einstein statistics, and the structure is frozen at every temperature. Anharmonicity, the long free paths of sound waves, any electrons' heat and a film's interfaces are left out.", "known_error": "It usually reads low, and it failed its check on films. For about 55 bulk oxide glasses at room temperature, it gave a median 0.8 of the measured value, and 0.65 to 1.1 for eight in ten. About a quarter of those were measured as diffusivities, which we multiplied by our own heat capacities. For 19 oxide and nitride films the median was 0.8 too, but that range was 0.5 to 1.6, and it predicted the changes between one laboratory's films no better than assuming none. In–Zn and In–Ga–Zn oxides read 0.45 to 0.75, and no oxide of Hf or Zr could be checked. Other temperatures are nearly unchecked, and the cold values can be much lower still, as Si₃N₄'s was at 100 K.", "cautions": ["Some of these results are doubtful; see the notes after them."], "at_300_k_w_per_m_k": 0.906, "along_x_y_and_z_at_300_k_w_per_m_k": [0.892, 0.929, 0.898], "by_temperature_w_per_m_k": {"100 K": 0.412, "150 K": 0.596, "200 K": 0.736, "250 K": 0.836, "300 K": 0.906, "400 K": 0.993, "500 K": 1.04, "600 K": 1.07}, "notes_on_the_results": {"cautions": ["In this cell, some interpolated modes away from Γ are imaginary, and are left out."]}}, "dielectric_response": {"method": "Perturbation theory in r²SCAN+rVV10 by our DFT code, on a shifted 2×2×2 mesh, with the ions' part from the harmonic modes at Γ. One soft mode can dominate that part in a cell.", "known_error": "These weren't themselves checked against measurements. In 356 oxide cells both constants were a median 2% above those of a method in VASP, whose static constant erred by about 25% against measured oxides. That one was 1.6 to 1.8 times too high for five of nine films with much La or Zr, and only 0.4 to 0.6 of the four highest measured constants, those of Nb₂O₅, SrTa₂O₆, LaLuO₃ and a bismuth borate.", "electronic_dielectric_constant": 4.41, "static_dielectric_constant": 39.1, "mean_born_charges_e": {"Hf": 5.05, "O": -2.52, "Sc": 3.77}}, "notes_on_the_results": {"remarks": ["2 of the 6 melts showed Bragg peaks at first, and ended amorphous only when cooled again, faster."]}, "run_times": ["r²SCAN+rVV10 relaxation, perturbation theory with a field and Allen–Feldman sums in our DFT code (96 atoms): 759 s on 16 vCPUs (AMD EPYC)."]}